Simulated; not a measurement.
{"material": "amorphous Ge₅₉Ta₃₁Zr₅Te₅ oxide", "nominal_atomic_percent": {"Ge": 18.7, "O": 68.3, "Ta": 9.83, "Te": 1.58, "Zr": 1.58}, "how_its_cells_were_made": "The learned potential PET-MAD-S 1.6 cooled 6 melts of about 102 atoms (starting temperature 3800 to 4300 K) at 83 to 95 K/ps, with its pressure corrected to DFT's, to 45% of their starting temperature, and then to 300 K in a few ps. VASP, in r²SCAN+rVV10 without spin, then relaxed each glass's atoms and volume at 0 K. Springs kept the hot anions from pairing. So fast a quench leaves more disorder than a real glass has, and the composition may really crystallise or unmix.", "cell": "Number 5 of 6. One cell's values scatter about the glass's.", "atoms_in_the_cell": {"Ge": 19, "O": 69, "Ta": 10, "Te": 2, "Zr": 1}, "structure": {"method": "A learned potential's quench, last relaxed in r²SCAN+rVV10 by our DFT code.", "cubic_cell_side_angstrom": 11.236, "positions_angstrom": {"Ge": [[3.08, 5.76, 0.59], [0.15, 10.51, 6.98], [10.47, 7.1, 2.04], [6.14, 0.63, 8.65], [5.2, 2.81, 0.77], [4.31, 8.17, 3.65], [6.36, 1.05, 5.48], [3.24, 11.0, 7.68], [7.18, 7.49, 2.19], [2.39, 2.49, 10.66], [3.89, 11.0, 10.85], [5.49, 5.16, 2.54], [10.8, 8.6, 4.86], [11.16, 2.49, 7.03], [6.68, 3.78, 9.46], [2.16, 7.34, 8.04], [8.46, 3.29, 5.57], [9.85, 4.39, 9.28], [8.61, 4.58, 2.56]], "O": [[4.21, 9.71, 2.83], [5.56, 3.35, 2.39], [2.77, 4.7, 4.93], [1.48, 2.78, 6.34], [7.19, 10.89, 9.54], [7.43, 7.18, 4.14], [8.33, 7.93, 9.21], [9.38, 9.54, 10.71], [5.85, 8.62, 9.18], [2.15, 5.02, 1.92], [5.1, 1.09, 0.38], [4.75, 5.39, 0.92], [0.18, 2.92, 2.58], [2.59, 5.36, 10.21], [0.47, 9.9, 0.66], [2.82, 3.01, 9.04], [8.0, 1.67, 5.26], [3.83, 6.98, 8.47], [3.54, 3.28, 0.46], [1.96, 5.63, 7.36], [0.5, 10.02, 5.31], [8.94, 7.92, 2.02], [2.65, 2.53, 3.81], [10.48, 5.88, 8.71], [0.53, 5.35, 4.25], [1.08, 7.9, 9.27], [5.55, 5.18, 4.29], [6.92, 7.82, 0.45], [2.21, 7.97, 6.44], [6.06, 0.22, 6.98], [6.64, 10.84, 4.54], [5.27, 4.78, 9.22], [8.14, 4.49, 8.88], [1.57, 10.71, 8.04], [2.45, 0.79, 10.97], [8.31, 4.53, 4.28], [7.16, 4.06, 6.43], [10.05, 0.94, 0.48], [2.85, 9.62, 10.43], [6.63, 3.35, 11.14], [3.36, 0.98, 6.48], [4.03, 9.54, 7.25], [6.38, 2.32, 8.54], [4.05, 3.89, 6.95], [11.11, 7.2, 5.89], [5.31, 7.1, 2.59], [0.11, 7.23, 0.57], [7.01, 8.87, 6.79], [0.83, 2.95, 11.2], [4.36, 0.25, 9.09], [2.75, 7.47, 0.79], [0.09, 8.04, 3.27], [10.61, 0.84, 6.95], [10.79, 3.03, 8.65], [10.11, 3.46, 6.0], [5.69, 6.39, 6.87], [5.25, 8.38, 5.13], [9.72, 4.02, 10.98], [8.41, 6.55, 6.46], [6.8, 9.13, 2.87], [10.1, 5.39, 2.19], [7.24, 5.57, 1.99], [10.34, 9.3, 7.6], [7.58, 10.47, 0.86], [5.13, 9.89, 0.35], [5.12, 2.15, 5.01], [2.84, 7.26, 4.05], [8.8, 2.98, 1.99], [9.13, 9.18, 4.88]], "Ta": [[3.33, 2.7, 5.63], [7.24, 9.05, 4.93], [6.89, 5.77, 5.59], [1.44, 8.49, 11.07], [7.4, 9.08, 10.38], [3.53, 4.76, 8.54], [5.31, 8.19, 7.5], [10.45, 2.71, 0.91], [1.54, 4.01, 3.33], [1.79, 6.33, 5.35]], "Te": [[5.9, 10.64, 1.97], [9.79, 10.34, 1.1]], "Zr": [[9.6, 7.42, 7.78]]}}, "density": {"method": "The volume that VASP's r²SCAN+rVV10 gave after the learned potential's quench.", "known_error": "It was 4% from the measured density (root mean square) in 45 oxide glasses and dense films.", "g_per_cm3": 5.43}, "thermal_conductivity": {"method": "Calculated by the harmonic theory of Allen and Feldman, in r²SCAN+rVV10 without spin, by our plane-wave PAW DFT code. That relaxed the cell's atoms again at its volume, to 0.003 eV/Å, and found its force constants by perturbation theory, at 500 eV and Γ. They were interpolated to 4×4×4 wavevectors, with the long-ranged forces of the Born charges. A mode's diffusivity sums its couplings to the others by the heat flux, and we gave that sum's delta function a Gaussian's standard deviation of 1.1 meV, which is four spacings of the lower half of the modes. The modes have Bose–Einstein statistics, and the structure is frozen at every temperature. Anharmonicity, the long free paths of sound waves, any electrons' heat and a film's interfaces are left out.", "known_error": "It usually reads low, and it failed its check on films. For about 55 bulk oxide glasses at room temperature, it gave a median 0.8 of the measured value, and 0.65 to 1.1 for eight in ten. About a quarter of those were measured as diffusivities, which we multiplied by our own heat capacities. For 19 oxide and nitride films the median was 0.8 too, but that range was 0.5 to 1.6, and it predicted the changes between one laboratory's films no better than assuming none. In–Zn and In–Ga–Zn oxides read 0.45 to 0.75, and no oxide of Hf or Zr could be checked. Other temperatures are nearly unchecked, and the cold values can be much lower still, as Si₃N₄'s was at 100 K.", "at_300_k_w_per_m_k": 0.63, "along_x_y_and_z_at_300_k_w_per_m_k": [0.652, 0.638, 0.6], "by_temperature_w_per_m_k": {"100 K": 0.356, "150 K": 0.464, "200 K": 0.537, "250 K": 0.59, "300 K": 0.63, "400 K": 0.683, "500 K": 0.715, "600 K": 0.735}}, "dielectric_response": {"method": "Perturbation theory in r²SCAN+rVV10 by our DFT code, on a shifted 2×2×2 mesh, with the ions' part from the harmonic modes at Γ. One soft mode can dominate that part in a cell.", "known_error": "These weren't themselves checked against measurements. In 356 oxide cells both constants were a median 2% above those of a method in VASP, whose static constant erred by about 25% against measured oxides. That one was 1.6 to 1.8 times too high for five of nine films with much La or Zr, and only 0.4 to 0.6 of the four highest measured constants, those of Nb₂O₅, SrTa₂O₆, LaLuO₃ and a bismuth borate.", "electronic_dielectric_constant": 3.54, "static_dielectric_constant": 11.7, "mean_born_charges_e": {"Ge": 3.7, "O": -2.07, "Ta": 5.8, "Te": 4.61, "Zr": 5.24}}, "run_times": ["r²SCAN+rVV10 relaxation, perturbation theory with a field and Allen–Feldman sums in our DFT code (101 atoms): 632 s on 16 vCPUs (AMD EPYC)."]}